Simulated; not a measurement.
{"formula": "Sc3AgAl2", "space_group": "P4/mmm", "property": "Bader charges", "method": {"name": "r²SCAN, with Bader's analysis of the density", "program": "our DFT code", "known_error": "In our tests on over 100 crystals, our DFT code's and VASP's mean charges of an element differed by 0.01 e in the median, and by about 0.3 e at most, in perchlorates, where our DFT code's match a calculation with all the electrons."}, "notes": ["Sites are numbered by element in the order of the structure's list, and are given only where an element's atoms differ by 0.05 e or more.", "A Bader charge is not an oxidation state: in a salt it's usually smaller, and in an alloy it also counts how the atoms share the space.", "Our own script averages the atoms' charges, and gives any maximum of the density on a bond between two like atoms of a non-metal or metalloid to those atoms.", "Electrons between the atoms, as in an electride, count as an atom's unless the density has a maximum there."], "values": {"mean_charges_e": {"Sc": 1.37, "Ag": -1.36, "Al": -1.37}, "charges_of_unlike_sites_e": {"Sc1": 1.3, "Sc2": 1.4}, "mean_basin_volumes_Å3": {"Sc": 12.5, "Ag": 26.2, "Al": 26.8}}, "structure": {"cell": {"a": 3.273, "c": 10.957}, "sites": [["Sc", "1a", 0, 0, 0], ["Sc", "2g", 0, 0, 0.3328], ["Ag", "1d", 0.5, 0.5, 0.5], ["Al", "2h", 0.5, 0.5, 0.1682]], "relaxed_in": "r²SCAN", "starting_structure": "a calculated one from the Alexandria database"}, "ground_state": {"method": "r²SCAN", "program": "our DFT code", "energy_above_hull_meV_per_atom": 10, "magnetic_order": "none"}, "run_times": {"this_property": ["Our DFT code, r²SCAN single point with Bader charges (6 atoms, 726 k-points): 9 s on 4 vCPUs (AMD EPYC)."]}}